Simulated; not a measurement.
{"formula": "NbS4", "space_group": "C2/c", "property": "electronic permittivity and Born charges", "method": {"name": "HSE06 perturbation theory, with the ions held, on the structure from r²SCAN+rVV10", "program": "dft", "known_error": "In our tests of HSE06 on 19 crystals without moments, the electronic permittivity was typically 2% from the measured one, and at worst 35% too low."}, "notes": ["Those differ slightly, which adds to the error of any difference between the runs, and can by itself fail a check.", "The indices and the reflectance, at normal incidence, hold well below the gap and above the vibrations, and the polarisability is by Clausius and Mossotti's relation. A single permittivity is a mean over directions, and the single index and the reflectance follow from the mean electronic permittivity. The principal indices are listed lowest first, and the birefringence is their spread.", "Tensors have x along a and y in the plane of a and b, and a Born tensor is that of the atom at its site's listed position, with a row for each direction of the field. An element's sites are numbered in the structure's order.", "The structure's stability wasn't tested in HSE06."], "caution": "Some of these results are doubtful; see the notes after them.", "structure": {"cell": {"a": 13.261, "b": 10.491, "c": 7.012, "beta": 112.78}, "sites": [["Nb", "8f", 0.133, 0.2516, 0.3828], ["S", "8f", 0.0114, 0.1539, 0.019], ["S", "8f", 0.03, 0.3488, 0.0361], ["S", "8f", 0.2265, 0.3099, 0.7564], ["S", "8f", 0.2474, 0.4407, 0.5558]], "relaxed_in": "r²SCAN+rVV10", "starting_structure": "a guess, made by putting other elements into another crystal's structure, and relaxing or resizing it with learned potentials"}, "values": {"electronic_permittivity": 6.63, "refractive_index": 2.57, "principal_refractive_indices": [2.166, 2.21, 3.211], "birefringence": 1.044, "reflectance_below_the_gap": 0.194, "electronic_polarisability_Å3_per_formula_unit": 17.5, "electronic_permittivity_tensor": [[8.75, 0, 2.46], [0, 4.69, 0], [2.46, 0, 6.44]], "born_charges_e": [{"site": "Nb", "mean": 1.53, "tensor": [[2.54, -0.14, 0.88], [-0.24, 0.39, 0.43], [0.93, 0.37, 1.68]]}, {"site": "S1", "mean": -0.55, "tensor": [[-1.06, 0.33, -0.12], [-0.04, -0.03, 0.05], [-0.56, -0.32, -0.54]]}, {"site": "S2", "mean": -0.52, "tensor": [[-0.88, -0.18, -0.58], [-0.08, 0.01, -0.05], [-0.17, 0.42, -0.69]]}, {"site": "S3", "mean": -0.41, "tensor": [[-0.55, -0.08, -0.06], [0.2, -0.13, -0.44], [-0.07, 0.1, -0.56]]}, {"site": "S4", "mean": -0.05, "tensor": [[-0.04, 0.24, -0.12], [0, -0.23, -0.17], [-0.13, -0.59, 0.12]]}]}, "ground_state": {"method": "r²SCAN+rVV10", "program": "dft", "energy_above_hull_meV_per_atom": 16, "magnetic_order": "none"}, "notes_on_the_results": {"notes": ["The field's k-mesh was a little too coarse. So HSE06's response is corrected by two thirds of the change that r²SCAN shows from that mesh to a converged one, since HSE06's electronic permittivity changed by about that share in our tests. Uncorrected, the mean electronic permittivity is 6.50.", "Where the gap without exact exchange is narrow or closed, as it is here, HSE06's electronic permittivity can be far off.", "The remaining notes are on the crystal's structure and ground state.", "Learned potentials relaxed some other structures of this formula and put them higher, and DFT didn't calculate them, so one may still be lower.", "At its size, the gap in r²SCAN+rVV10 is typically 20 to 40% too narrow, by our tests, and can be under half the real one."]}, "run_times": {"this_property": ["HSE06 single point (20 atoms, 24 k-points): 38 s on 16 vCPUs (AMD EPYC).", "HSE06 DFPT permittivity and Born charges with their ground state (20 atoms, 24 k-points): 20 min on 32 vCPUs (AMD EPYC).", "r²SCAN DFPT permittivity and Born charges with their ground state (20 atoms, 24 k-points): 2.0 min on 16 vCPUs (AMD EPYC).", "r²SCAN DFPT permittivity and Born charges with their ground state (20 atoms, 60 k-points, further k-points of its own for the field's response): 86 s on 16 vCPUs (AMD EPYC).", "Together these used 12 vCPU-hours."]}}